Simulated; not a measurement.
{"material": "amorphous Ag₂₀Ge₁₂Si₁₁S₅₇", "nominal_atomic_percent": {"Ag": 20.0, "Ge": 12.0, "S": 57.0, "Si": 11.0}, "how_its_cells_were_made": "The learned potential PET-MAD-S 1.6 cooled 6 melts of about 100 atoms (starting temperature 1500 to 1800 K) at 17 to 20 K/ps, under 1 GPa and with its pressure corrected to DFT's, to 45% of their starting temperature, and then to 300 K in a few ps. VASP, in r²SCAN+rVV10 without spin, then relaxed each glass's atoms and volume at 0 K. The melts were cooled under a load, which was chosen to bring six trial glasses near their measured densities. So fast a quench leaves more disorder than a real glass has, and the composition may really crystallise or unmix.", "cell": "Number 3 of 6. One cell's values scatter about the glass's.", "atoms_in_the_cell": {"Ag": 20, "Ge": 12, "S": 57, "Si": 11}, "structure": {"method": "A learned potential's quench, last relaxed in r²SCAN+rVV10 by our DFT code.", "cubic_cell_side_angstrom": 13.008, "positions_angstrom": {"Ag": [[4.91, 3.31, 12.84], [6.85, 1.52, 6.78], [10.7, 10.09, 5.6], [1.02, 8.15, 7.87], [8.6, 10.38, 7.61], [3.09, 2.54, 8.11], [1.73, 11.19, 0.16], [8.22, 11.0, 12.08], [7.56, 2.89, 2.74], [1.66, 6.82, 11.89], [8.25, 9.75, 1.76], [5.41, 4.36, 4.24], [0.97, 5.59, 6.08], [12.65, 5.12, 10.03], [4.14, 9.64, 11.44], [4.53, 9.88, 7.66], [7.79, 7.39, 4.87], [2.39, 4.23, 3.74], [10.77, 0.62, 1.24], [1.75, 9.32, 2.35]], "Ge": [[5.78, 1.67, 11.14], [3.24, 5.96, 8.74], [8.81, 3.1, 11.5], [11.92, 11.14, 10.32], [9.84, 8.21, 10.52], [9.88, 4.13, 8.15], [11.17, 1.81, 5.97], [12.76, 6.62, 2.51], [6.06, 4.74, 7.6], [1.59, 11.35, 7.69], [2.89, 0.95, 1.69], [7.68, 11.79, 4.63]], "S": [[12.39, 3.1, 12.01], [12.37, 11.16, 8.12], [12.96, 9.8, 11.88], [8.92, 7.87, 7.17], [8.46, 12.69, 6.49], [6.4, 10.49, 9.0], [6.72, 7.86, 0.86], [2.73, 11.5, 3.01], [1.82, 1.47, 10.64], [8.09, 4.34, 6.84], [2.9, 1.82, 4.04], [7.4, 2.45, 9.76], [8.29, 0.19, 2.92], [1.55, 6.56, 3.77], [2.43, 9.81, 6.43], [7.66, 7.56, 10.3], [10.21, 11.08, 0.82], [5.08, 5.0, 9.6], [9.85, 2.97, 4.63], [11.44, 0.2, 10.97], [4.66, 5.66, 2.05], [3.93, 12.13, 12.35], [5.41, 1.72, 2.01], [11.7, 7.63, 9.33], [9.77, 10.46, 10.07], [11.32, 5.26, 6.86], [11.25, 12.68, 5.24], [0.21, 2.63, 5.9], [10.2, 7.77, 12.7], [10.51, 1.97, 8.1], [6.63, 9.31, 10.69], [3.23, 8.38, 0.48], [0.0, 5.87, 0.36], [5.01, 3.19, 6.4], [2.33, 11.06, 9.79], [5.92, 11.11, 1.56], [10.75, 5.91, 3.1], [7.72, 5.39, 3.31], [1.56, 4.57, 8.4], [9.75, 2.92, 1.31], [0.12, 12.53, 4.27], [8.58, 9.81, 4.26], [2.6, 7.74, 9.86], [4.74, 0.62, 9.31], [9.89, 4.9, 10.19], [0.35, 0.27, 0.82], [12.31, 8.21, 6.0], [3.69, 6.54, 6.59], [7.45, 0.33, 12.52], [2.46, 0.27, 6.93], [5.76, 6.83, 6.73], [4.78, 8.71, 3.71], [7.04, 4.7, 12.66], [2.54, 3.39, 0.77], [12.9, 3.21, 2.66], [12.31, 8.86, 2.24], [5.47, 11.86, 5.0]], "Si": [[0.15, 1.08, 11.92], [1.37, 0.98, 5.23], [10.84, 3.76, 2.86], [3.2, 12.85, 10.55], [10.91, 7.32, 7.28], [4.69, 10.85, 3.31], [6.68, 0.13, 1.48], [0.51, 3.8, 0.69], [11.37, 9.42, 0.35], [6.77, 5.76, 1.45], [4.76, 7.8, 1.78]]}}, "density": {"method": "The volume that VASP's r²SCAN+rVV10 gave after the learned potential's quench.", "known_error": "It was about 4% under the measured density in 32 chalcogenide glasses and films.", "g_per_cm3": 3.9}, "thermal_conductivity": {"method": "Calculated by the harmonic theory of Allen and Feldman, in r²SCAN+rVV10 without spin, by our plane-wave PAW DFT code. That relaxed the cell's atoms again at its volume, to 0.003 eV/Å, and found its force constants by perturbation theory, at 420 eV and Γ. They were interpolated to 4×4×4 wavevectors, with the long-ranged forces of the Born charges. A mode's diffusivity sums its couplings to the others by the heat flux, and we gave that sum's delta function a Gaussian's standard deviation of 0.6 meV, which is four spacings of the lower half of the modes. The modes have Bose–Einstein statistics, and the structure is frozen at every temperature. Anharmonicity, the long free paths of sound waves, any electrons' heat and a film's interfaces are left out.", "known_error": "It usually reads low, and it failed its check on changes. For about 35 chalcogenide glasses and films at room temperature, it gave a median of about 0.75 of the measured value, and 0.6 to 1.15 for eight in ten. Most bulk selenides read about 0.7, as did Ge₂Sb₂Te₅, the best-measured film, while one laboratory's films and two Te-rich glasses mostly read high. It followed the changes among bulk Ge–Ga–Se glasses, but among like tellurides it did worse than assuming none. Other temperatures are unchecked, and many such glasses soften or crystallise below 600 K.", "at_300_k_w_per_m_k": 0.24, "along_x_y_and_z_at_300_k_w_per_m_k": [0.25, 0.258, 0.212], "by_temperature_w_per_m_k": {"100 K": 0.19, "150 K": 0.215, "200 K": 0.228, "250 K": 0.235, "300 K": 0.24, "400 K": 0.245, "500 K": 0.248, "600 K": 0.249}}, "dielectric_response": {"method": "Perturbation theory in r²SCAN+rVV10 by our DFT code, on one shifted k-point, with the ions' part from the harmonic modes at Γ. One soft mode can dominate that part in a cell.", "known_error": "These weren't checked against measurements, and defect levels in a quenched cell's gap can inflate them. In 99 chalcogenide cells the electronic constant was a median 6% above that of a method in VASP, and the static one 9%.", "electronic_dielectric_constant": 6.7, "static_dielectric_constant": 11.6, "mean_born_charges_e": {"Ag": 1.07, "Ge": 2.85, "S": -1.53, "Si": 2.89}}, "run_times": ["r²SCAN+rVV10 relaxation, perturbation theory with a field and Allen–Feldman sums in our DFT code (100 atoms): 901 s on 16 vCPUs (Intel Xeon)."]}